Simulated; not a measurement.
{"formula": "Na2ZnSn2S6", "space_group": "Fdd2", "property": "an insulator's band gap by Slater's half-occupation idea, a semilocal stand-in for GW", "method": {"name": "the DFT-1/2 method, starting from the crystal as relaxed in r²SCAN+rVV10", "program": "VASP 6.6.1; Quantum ESPRESSO 7.5 for the free atoms' tabulated potentials", "run_in": "PBEsol-1/2", "in_general": "Ferreira, Marques and Teles's method (2008) adds to PBEsol the change in an atom's potential on losing half an electron, cut off to give the widest gap. It is self-consistent, without spin–orbit coupling. Against Tran and Blaha's measured gaps (2017), ours average 0.3 eV too wide for 32 semiconductors (at worst 1.0), and too narrow for five wide-gap oxides (0.5), seven wide-gap halides (1.0), and copper(I) oxide and halides (0.9). Quantum ESPRESSO's atomic code gives that change in the potential, and VASP the levels. Our own scripts trim the change, add it to the PAW data, choose the shells and radii, and find the band edges.", "caveats": ["Its base functional and its rule for d shells were kept here partly because the alternatives overshot measured gaps further, and this crystal may have been among those compared."]}, "caution": "Some of these results are doubtful; see the notes after them.", "structure": {"cell": {"a": 13.008, "b": 23.448, "c": 7.241}, "sites": [["Na", "16b", 0.0785, 0.2005, 0], ["Zn", "8a", 0, 0, 0.2376], ["Sn", "16b", 0.1225, 0.1111, 0.5143], ["S", "16b", 0.0372, 0.4208, 0.5545], ["S", "16b", 0.0547, 0.3629, 0.0762], ["S", "16b", 0.1044, 0.2648, 0.6724]], "relaxed_in": "r²SCAN+rVV10", "starting_structure": "a measured one from the Crystallography Open Database"}, "values": {"band_gap_in_PBEsol-1/2_in_eV": 2.58, "excess_of_the_least_direct_gap_over_the_band_gap_in_PBEsol-1/2_in_eV": 0}, "notes_on_the_results": {"notes": ["Band gap in PBEsol-1/2, by VASP, on the structure that r²SCAN+rVV10 gave: 2.58 eV, direct, at Γ.", "In plain PBEsol, the valence top's projection on the atoms' orbitals is 86% S p. Half an electron was taken from S 3p.", "The radius was scanned on a coarser k-mesh, where plain PBEsol gives a gap of 1.70 eV. With S 3p's potential cut off at 1.57, 1.83 and 2.14 Å, the gap is 2.38, 2.57 and 2.49 eV, so 1.89 Å was taken, at the peak of a curve through those.", "With the correction, Zn 3d holds 13% of the top on that mesh, short of the quarter from which a shell is corrected. Correcting it too would give 2.90 eV there, in place of 2.58. That threshold is only a convention, and a like crystal may fall on its other side.", "With the correction, the projection is 82% S p and 13% Zn d at the valence top, and 41% Sn s, 34% S p and 16% S s at the conduction bottom.", "Band gap in r²SCAN+rVV10 itself, by our DFT code in the ground state: 2.18 eV, direct, at Γ."]}, "run_times": {"this_calculation": ["VASP, PBEsol-1/2 ground state and band-edge search, with the coarser runs that choose the correction (22 atoms, 20 k-points): 20 min on 16 vCPUs (AMD EPYC)."]}}